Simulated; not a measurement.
{"what": "The least recoil energy that knocks O off a surface, as in sputtering and in the ion step of plasma atomic layer etching", "surface": "a rearranged form of fluorinated wurtzite ZnO(10-10), with F", "kick": "It's given to the O atom, 25° from the outward normal, towards one azimuth that was drawn at random from those with no atom straight ahead.", "series": "Other records change the material, its ending, the modifier, its coverage, the kicked atoms or the angle.", "method": "Born–Oppenheimer molecular dynamics in plane-wave PAW DFT, with r²SCAN in VASP, a cutoff of 400 eV and no dipole correction. It has Γ alone, Gaussian smearing of 0.08 eV, whose free energy it follows, and the PAW files F, O and Zn.", "search": "The kicked atoms are given one common velocity, and the rest start still, at 0 K. Velocity Verlet moves them on VASP's forces, with no thermostat and a time step that keeps each move under about 0.1 Å. As bonds stretch, the electrons are solved again from spin-polarised starts, and a lower state is taken. A trial near the threshold then goes back to about where that state became the lower. The energy that it still gains is added to the outward motion of the kicked atoms and their ligands. A trial ends once the leading atom has turned back, or has come clear, with whatever it carries, by 2.5 Å more than the covalent radii's sum and at least 4 Å, or by 0.8 Å less once it's over the whole slab and pulled by under 0.2 eV/Å. One that does neither in 1.6 ps or 700 steps, or that nears the slab's next image, counts as not leaving. One that is clear counts as leaving if it has energy to spare. That is its kinetic energy along the normal, less the binding that remains and the numerical drift of the total energy, of which a hot molecule, or one with atoms that weren't kicked, is charged only its rise's share. The binding comes from the slab and the fragment calculated apart, each neutral and as it stands. Kicks are tried until one that takes it off and one that doesn't lie within 6%. That assumes that a stronger kick never does less, which can fail where the atom runs into others or can take them with it. Where that seemed likely, a weaker kick was tried too.", "limits": "This is one site and one direction, and counts only the first flight. What leaves is taken to be neutral, and the electrons stay in their lowest state that was found. Their total spin is free to change, which a real flight may be too quick for, and would then cost more. There are no vibrations, which would spread the threshold, and no spin–orbit coupling, which would lower it for a heavy open-shell atom. It isn't the ion energy at which sputtering begins, since an ion passes on only part of its energy, and that has to be turned outwards.", "check_against_measurements": "Three thresholds in r²SCAN were checked against electron-beam damage. A threshold's largest part is the energy to free an atom, which was checked by 24 elements' cohesive energies, without zero-point or spin–orbit terms. In r²SCAN those are a mean of 0.36 eV (6%) off, and the differences between elements 0.51 eV (25%), of which 94% have the right sign. The three thresholds meet the marks that were set beforehand, and those differences miss theirs, of 20%. Neither check has a surface of this sort, so it's unchecked.", "slab": "Zn₆₄F₃₂O₄₈, over 134 Å². The slab was cut from the bulk crystal, with 4 bilayers, of which the lowest 2 are held. Some of the top layer's O were each exchanged for two F, at places that were sought with the learned potential PET-MAD and ranked in r²SCAN+rVV10. That layer is an oxyfluoride, with about a quarter of the F below the surface. Its back has the same ending, which is held too. All that, and any count in its name, describes the surface as it was first made. A further search with nothing added, on learned potentials and then in DFT, found a rearranged form, which is the start here. Its energy against the first, in eV a cell, is -0.33 in r²SCAN+rVV10, +0.17 in RPBE and -0.14 in rev-vdW-DF2. Back bonds broken: 8 Zn–F and 6 Zn–O. New ones: 7 Zn–O and 8 Zn–F. A real surface needn't have this form. Its lattice is r²SCAN+rVV10's, from our DFT code. Its free atoms were relaxed in r²SCAN in VASP, to a largest force of 0.04 eV/Å.", "threshold_in_r²SCAN": {"eV": 7.47, "between_eV": [7.281, 7.681], "found": "where the spare energy vanishes, by interpolation", "the_O_leaves_just_above_it_as": "O", "ratio_to_the_frozen_removal_energy": 1.12}, "the_kicked_atoms": {"about": "In r²SCAN, before the kick. Bonds are judged by distance, up to 1.25 times the covalent radii's sum, but none is counted between a compound's cations, and only one for an H on a non-metal. Bader's charges scatter by about 0.1 e between like atoms.", "kicked_mass_Da": 16.0, "depth_of_the_O_under_the_highest_atom_Å": 1.73, "bonds_to_the_rest_Å": {"O–Zn": [1.85, 1.89, 1.93]}, "Bader_charges_e": {"the_kicked_O": -1.2, "mean_of_the_atoms_that_hold_it": {"Zn": 1.35}}, "the_slab's_gap_on_these_k_points_eV": 1.81}, "frozen_removal_energy": {"about": "The energy to take the kicked atoms far away with every atom frozen, theirs and the slab's, as single points on the r²SCAN structure. The slab and the free atoms are each neutral, and each the lowest that a few starting spins led to. The other methods start from r²SCAN's electronic states, and only rVV10 has long-range dispersion. Nothing relaxes, so it's more than a desorption energy.", "eV": {"r²SCAN": 6.69, "r²SCAN+rVV10": 6.77, "PBEsol": 6.89, "RPBE": 5.89, "HSE06": 6.41}, "the_methods": "agree that it costs energy", "spread_eV": 0.99, "spread_%_of_r²SCAN's": 14.8, "moments_in_r²SCAN_μB": {"free O": 2, "the slab that is left": 0.0}}, "trials_in_r²SCAN": [{"kick_eV": 7.281, "outcome": "O comes clear, but would fall back", "after_fs": 149, "steps_calculated": 64, "highest_rise_Å": 2.95, "kinetic_energy_along_the_normal_eV": 0.02, "binding_that_remains_eV": 0.08, "spare_eV": -0.13, "gained_by_changes_of_spin_state_eV": 0.09, "drift_of_the_total_energy_%_of_the_kick": 0.8}, {"kick_eV": 7.681, "outcome": "O leaves", "after_fs": 102, "steps_calculated": 51, "highest_rise_Å": 3.43, "kinetic_energy_along_the_normal_eV": 0.27, "binding_that_remains_eV": 0.05, "spare_eV": 0.14, "gained_by_changes_of_spin_state_eV": 0.1, "drift_of_the_total_energy_%_of_the_kick": 1.0}, {"kick_eV": 8.103, "outcome": "O leaves", "after_fs": 85, "steps_calculated": 51, "highest_rise_Å": 3.55, "kinetic_energy_along_the_normal_eV": 0.61, "binding_that_remains_eV": 0.05, "spare_eV": 0.49, "gained_by_changes_of_spin_state_eV": 0.02, "drift_of_the_total_energy_%_of_the_kick": 0.9}, {"kick_eV": 10.67, "outcome": "O leaves", "after_fs": 50, "steps_calculated": 47, "highest_rise_Å": 3.53, "kinetic_energy_along_the_normal_eV": 2.79, "binding_that_remains_eV": 0.05, "spare_eV": 2.67, "gained_by_changes_of_spin_state_eV": 0.07, "drift_of_the_total_energy_%_of_the_kick": 0.6}], "the_slowest_flight_that_left": {"about": "In r²SCAN, after the kick of 7.681 eV. The rise, the kinetic energy and the pull are along the normal, for the centre of mass of the kicked atoms with any ligands that hung on them, less any that have broken away. Their moment is that within the PAW spheres, which hold only part of it.", "columns": ["fs", "rise_Å", "kinetic_energy_eV", "the_cell's_potential_energy_eV", "pull_back_eV_per_Å", "moment_μB"], "rows": [[6.72, 0.57, 5.27, 1.35, 3.32, 0.0], [13.41, 1.05, 3.27, 3.56, 4.72, 0.0], [22.23, 1.51, 1.51, 5.38, 3.02, 0.55], [35.85, 2.01, 0.79, 6.1, 1.19, 1.32], [55.68, 2.52, 0.41, 6.48, 0.38, 1.5], [81.44, 3.04, 0.3, 6.59, 0.12, 1.56]], "hardest_pull_eV_per_Å": 4.75, "at_a_rise_of_Å": 1.13, "as_O_comes_clear": {"angle_from_the_normal_deg": 53, "kinetic_energy_of_its_sideways_motion_eV": 0.46, "kinetic_energy_of_the_slab_eV": 0.37, "largest_move_of_an_atom_of_the_slab_Å": 0.4}}, "least_energy_of_a_particle_that_could_give_the_kick": {"about": "By the kinematics of one elastic head-on collision, from the r²SCAN threshold. They hold only for one direct hit from behind the atom, as by an electron that has crossed a thin foil, and aren't thresholds for a plasma's ions.", "an_ion_eV": {"He": 11.7, "Ne": 7.57, "Ar": 9.15, "Kr": 13.9, "Xe": 19.3}, "an_electron_keV": 51.8}, "tests_of_the_method": {"The frozen removal energy in r²SCAN on a shifted 2×2 mesh": {"eV": 6.85, "difference_eV": 0.16, "difference_%": 2.3}, "The frozen removal energy in r²SCAN with harder or semicore PAW files at 600 eV": {"eV": 6.71, "difference_eV": 0.01, "difference_%": 0.2}}, "structure": {"about": "In Å, with atoms counted from 0.", "cell": [[12.903, 0.0, 0.0], [0.0, 10.392, 0.0], [0.0, 0.0, 26.8]], "symbols": ["F", "F", "F", "F", "F", "F", "F", "F", "Zn", "Zn", "Zn", "Zn", "Zn", "Zn", "Zn", "Zn", "O", "O", "O", "O", "F", "F", "F", "F", "O", "O", "O", "O", "Zn", "Zn", "Zn", "Zn", "Zn", "Zn", "Zn", "Zn", "F", "F", "F", "F", "Zn", "Zn", "Zn", "Zn", "O", "O", "O", "O", "O", "O", "O", "O", "Zn", "Zn", "Zn", "Zn", "Zn", "Zn", "Zn", "Zn", "Zn", "Zn", "Zn", "Zn", "O", "O", "O", "O", "O", "O", "O", "O", "O", "O", "O", "O", "O", "O", "O", "O", "Zn", "Zn", "Zn", "Zn", "Zn", "Zn", "Zn", "Zn", "Zn", "Zn", "Zn", "Zn", "O", "O", "O", "O", "O", "O", "O", "O", "Zn", "Zn", "Zn", "Zn", "F", "F", "F", "Zn", "Zn", "Zn", "Zn", "Zn", "Zn", "Zn", "Zn", "O", "O", "Zn", "Zn", "Zn", "Zn", "Zn", "Zn", "Zn", "Zn", "O", "F", "F", "F", "F", "F", "F", "O", "F", "O", "F", "O", "F", "F", "F", "O", "F", "F", "O"], "positions": [[0.228, 5.084, 2.0], [0.231, 10.291, 2.0], [6.679, 10.28, 2.001], [6.679, 5.086, 2.002], [3.348, 4.795, 2.56], [3.35, 9.99, 2.565], [9.8, 4.792, 2.568], [9.803, 9.985, 2.575], [11.598, 0.092, 3.164], [5.142, 5.278, 3.165], [5.143, 0.086, 3.165], [11.596, 5.282, 3.166], [1.609, 5.006, 3.352], [1.609, 10.204, 3.354], [8.059, 5.004, 3.354], [8.057, 10.197, 3.355], [4.894, 1.881, 3.752], [11.345, 1.885, 3.753], [4.891, 7.072, 3.755], [11.343, 7.074, 3.755], [8.106, 1.809, 3.923], [8.105, 7.008, 3.924], [1.655, 7.01, 3.924], [1.657, 1.815, 3.924], [0.065, 9.74, 4.562], [6.515, 4.541, 4.564], [6.512, 9.736, 4.564], [0.067, 4.546, 4.565], [12.815, 7.821, 4.645], [6.362, 7.818, 4.645], [6.365, 2.623, 4.646], [12.816, 2.628, 4.646], [3.392, 7.582, 4.68], [9.842, 7.583, 4.68], [9.843, 2.387, 4.68], [3.394, 2.386, 4.68], [2.96, 4.326, 4.984], [2.952, 9.521, 4.988], [9.396, 4.321, 4.989], [9.393, 9.515, 4.994], [0.011, 10.362, 6.412], [6.464, 5.165, 6.413], [6.462, 10.361, 6.413], [0.012, 5.168, 6.414], [0.014, 1.943, 6.505], [0.015, 7.14, 6.506], [6.466, 7.138, 6.506], [6.466, 1.941, 6.506], [9.68, 1.92, 6.573], [3.229, 1.921, 6.574], [3.228, 7.118, 6.574], [9.68, 7.115, 6.574], [3.212, 5.186, 6.766], [9.664, 5.185, 6.766], [3.213, 10.382, 6.767], [9.664, 10.382, 6.767], [1.595, 2.583, 7.441], [8.047, 7.78, 7.441], [8.046, 2.583, 7.441], [1.595, 7.781, 7.441], [11.326, 7.766, 7.447], [4.876, 7.765, 7.447], [4.875, 2.57, 7.447], [11.327, 2.569, 7.447], [11.336, 4.541, 7.481], [11.336, 9.738, 7.481], [4.884, 4.542, 7.481], [4.884, 9.737, 7.481], [1.552, 4.545, 7.519], [1.551, 9.742, 7.519], [8.002, 4.544, 7.52], [8.002, 9.741, 7.52], [8.008, 1.959, 9.364], [8.039, 7.165, 9.313], [1.623, 7.173, 9.37], [1.573, 1.948, 9.325], [4.833, 7.181, 9.369], [4.801, 1.895, 9.289], [11.303, 7.165, 9.316], [11.339, 1.948, 9.303], [11.297, 10.384, 9.358], [4.845, 10.299, 9.396], [11.309, 5.191, 9.338], [4.916, 5.208, 9.359], [1.61, 5.198, 9.371], [8.04, 5.191, 9.406], [7.971, 10.375, 9.393], [1.602, 10.371, 9.398], [9.668, 7.86, 10.129], [3.227, 7.73, 10.398], [9.679, 2.581, 10.117], [3.215, 2.616, 10.139], [9.698, 4.523, 10.24], [3.25, 4.572, 10.286], [3.206, 9.713, 10.325], [9.653, 9.807, 10.306], [6.437, 9.776, 10.42], [0.008, 4.47, 10.222], [6.452, 4.491, 10.318], [-0.023, 9.773, 10.357], [0.0, 2.496, 10.408], [6.466, 7.787, 10.373], [6.371, 2.56, 10.279], [-0.008, 7.793, 10.314], [9.629, 6.955, 11.88], [10.309, 1.947, 11.898], [2.822, 1.758, 11.928], [3.426, 10.256, 12.199], [9.684, 4.893, 12.175], [9.577, 10.438, 12.183], [3.419, 5.194, 12.159], [12.801, 0.087, 12.172], [6.444, -0.052, 12.373], [6.452, 5.029, 12.273], [12.879, 5.116, 12.012], [0.045, 2.0, 12.331], [-0.064, 7.07, 12.108], [7.99, 7.27, 13.503], [8.162, 2.787, 13.881], [1.507, 7.582, 13.177], [1.525, 2.472, 13.553], [11.564, 2.881, 13.633], [5.056, 7.717, 13.25], [4.854, 2.762, 13.759], [11.485, 6.854, 13.645], [6.536, 6.995, 12.115], [5.521, 1.858, 11.975], [6.4, 7.35, 14.666], [6.486, 2.164, 14.6], [7.961, 1.284, 12.43], [9.91, 2.291, 14.488], [8.158, 9.241, 12.957], [11.355, 4.801, 13.143], [11.207, 9.734, 12.991], [4.881, 9.634, 13.163], [3.181, 2.124, 14.456], [3.221, 7.162, 12.373], [13.156, 7.325, 14.639], [1.668, 4.439, 12.887], [9.734, 7.126, 14.387], [8.098, 4.497, 13.096], [1.579, 9.652, 12.957], [0.146, 2.753, 14.89], [4.837, 4.522, 13.15]], "held_atoms": [0, 1, 2, 3, 4, 5, 6, 7, 8, 9, 10, 11, 12, 13, 14, 15, 16, 17, 18, 19, 20, 21, 22, 23, 24, 25, 26, 27, 28, 29, 30, 31, 32, 33, 34, 35, 36, 37, 38, 39, 40, 41, 42, 43, 44, 45, 46, 47, 48, 49, 50, 51, 52, 53, 54, 55, 56, 57, 58, 59, 60, 61, 62, 63, 64, 65, 66, 67, 68, 69, 70, 71], "kicked_atoms": [134], "direction_of_the_kick": [0.408, 0.111, 0.906], "moves_of_over_0.2_Å_by_the_end_of_the_trial_at_7.681_eV": {"Zn 107": [0.32, -0.13, 0.18], "Zn 112": [-0.24, -0.17, 0.27], "Zn 122": [0.04, 0.29, 0.06], "F 129": [-0.07, -0.11, 0.21], "O 134": [2.64, 0.58, 3.43]}}, "run_times": ["r²SCAN relaxation in VASP (144 atoms): 1,001 s on 32 vCPUs (Intel Xeon).", "single point in VASP (r²SCAN), 10 runs (143 to 144 atoms): 192 to 1,044 s each on 32 vCPUs (AMD EPYC, Intel Xeon).", "single points of a free atom or molecule in VASP, in several spin states (r²SCAN), 2 runs (1 atoms): 37 to 46 s each on 16 vCPUs (AMD EPYC).", "a leg of a r²SCAN trajectory in VASP, 13 runs (144 atoms): 958 to 5,590 s each on 32 vCPUs (AMD EPYC, Intel Xeon).", "single points in VASP (r²SCAN, r²SCAN+rVV10, PBEsol, RPBE), 2 runs (143 to 144 atoms): 363 to 382 s each on 32 vCPUs (AMD EPYC).", "single points of a free atom or molecule in VASP, in several spin states (r²SCAN, r²SCAN+rVV10, PBEsol, RPBE) (1 atoms): 45 s on 16 vCPUs (AMD EPYC).", "r²SCAN single point in VASP, with Bader's charges by critic2 (144 atoms): 342 s on 32 vCPUs (AMD EPYC).", "single points in VASP (r²SCAN, HSE06), 2 runs (143 to 144 atoms): 1,824 to 2,578 s each on 32 vCPUs (AMD EPYC, Intel Xeon).", "single points of a free atom or molecule in VASP, in several spin states (r²SCAN, HSE06) (1 atoms): 55 s on 16 vCPUs (AMD EPYC)."]}